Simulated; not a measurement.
{"formula": "AgPS", "space_group": "Pnma", "property": "point defect", "of": {"defect": "P vacancy"}, "method": {"name": "r²SCAN supercell at one k-point, searched from several starting structures in PBEsol, corrected for its size, and set against HSE06's band edges", "program": "VASP 6.6.1, with our DFT code for the band edges and the permittivity, and pydefect 0.10.1 for the correction"}, "notes": ["Charges from +3 to −1 were calculated, in a supercell of 72 atoms whose images lie 11.8 Å apart. There, at one mean-value k-point, away from Γ, VASP relaxed 16 defect structures with PBEsol, and then, with r²SCAN, the best at each charge that the defect held. A relaxation stops, often at its first step in the second functional, once it is predicted to gain under 4 meV more in the first or 8 meV in the second, and that gain is counted. One that runs out of steps may have up to 50 meV left. The size correction (after Kumagai and Oba) uses a static permittivity of 9.6 to 10.6 by axis, from our DFT code's perturbation theory with r²SCAN. That functional gives this crystal a direct gap of only 0.49 eV, so the permittivity is a rough one, from a coarse k-mesh that avoids the points of high symmetry.", "The remaining notes are on the crystal's structure and ground state.", "r²SCAN puts Cu's and Ag's filled d levels too high, so such a compound's gap is typically 0.6 to 1.1 eV too narrow, and can close."], "caution": "Some of these results are doubtful; see the notes after them.", "structure": {"cell": {"a": 11.992, "b": 3.541, "c": 5.878}, "sites": [["Ag", "4c", 0.1468, 0.25, 0.0913], ["P", "4c", 0.0013, 0.25, 0.3739], ["S", "4c", 0.3428, 0.25, 0.2666]], "relaxed_in": "r²SCAN", "starting_structure": "a calculated one from the Alexandria database"}, "values": {"host_band_gap_eV": 0.89, "stable_charges": [1, 0, -1], "transition_levels": [{"charges": "+1/0", "above_valence_band_eV": 0.48, "below_conduction_band_eV": 0.4}, {"charges": "0/-1", "above_valence_band_eV": 0.72, "below_conduction_band_eV": 0.17}], "formation_energy_with_fermi_level_at_valence_band_top_eV": {"+1": 0.71, "0": 1.19, "-1": 1.91}, "formation_energy_with_fermi_level_in_mid_gap_eV": 1.15, "growth_for_these_energies": {"favours_the_defect": "most", "chemical_potentials_from_elements_at_0_K_eV": {"P": -0.08}, "in_equilibrium_with": ["the phases into which the crystal would decompose, in its place", "elemental Ag", "solid Ag₃P₁₁ from the Materials Project"]}, "unpaired_electrons": {"+1": 0, "0": 1, "-1": 0}, "capture_of_a_carrier": {"charge_before": 0, "captures": "hole", "zero_phonon_line_eV": 0.49, "relaxation_energy_eV": 0.46, "mean_phonon_energy_meV": 22, "huang_rhys_factor": 21.1, "classical_barrier_to_nonradiative_capture_eV": 0.0, "emission_peak_if_radiative_eV": null, "emission_width_at_300_K_eV": null}}, "ground_state": {"method": "r²SCAN", "program": "our DFT code", "energy_above_hull_meV_per_atom": 35, "magnetic_order": "none"}, "notes_on_the_results": {"notes": ["Aligned by the mean electrostatic potential, HSE06's valence-band top lies 0.37 eV below r²SCAN's, and its conduction-band bottom 0.14 eV above r²SCAN's, whose gap is 0.37 eV with the supercell's settings. Unless it is said below, a deep level stays put while those edges move, so its depth changes by that edge's shift.", "At a charge of +1, one S atom nearby moves 2.0 Å, into the empty site, and then has 2 P at 2.24 to 2.27 Å and 1 Ag at 2.49 Å. At a charge of 0, with one unpaired electron and 42% of the atoms' spin on one P, one S atom nearby moves 1.9 Å, into the empty site, and then has 1 P at 2.07 Å and 1 Ag at 2.45 Å. At a charge of −1, one S atom nearby moves 1.6 Å towards the site, and then has 1 P at 2.09 Å and 1 Ag at 2.51 Å.", "These energies put the crystal 35 meV per atom above its competing phases of other formulas, so it is taken as level with them, which narrows the chemical potentials' range or fixes them.", "At a charge of 0 the defect can capture a hole from the valence-band top, which frees 0.49 eV. The atoms then move, by 6.3 amu^½ Å in mass-weighted distance, and give 0.46 eV to phonons, so the emission peaks at 0.02 eV. By the forces that set off that motion, the phonons' mean energy is 22 meV, and so the Huang–Rhys factor is 21. That makes the band 0.24 eV wide at half its height in the cold, and 0.37 eV at 300 K. The two states' parabolas cross 0.00 eV up, which is the classical barrier to capture without light. Any error in HSE06's gap passes into these energies. Stiff modes rule the phonons' mean energy, so the Huang–Rhys factor is a lower bound. By these energies so much of what the capture frees goes to phonons that it would hardly give light, so its peak and width are only for information. In our tests in GaN, this method's emission peaks were 0.15 to 0.9 eV too low.", "The depth of the level (0/−1) is nearly all the valence-band top's move to HSE06's and the size correction, so it may in truth be shallow. The charge 0 is stable by only 0.12 eV, which is within this method's error, so it may not be stable at all. At a charge of +1 it has in effect become S on P's site beside a vacancy of S. No barrier to that change was calculated, so a plain vacancy may persist, with other levels. Only the nearest neighbours are listed, so longer bonds may be left out."], "on_the_method": {"known_error": "This sort of defect wasn't checked systematically, but donors' levels deeper than 0.1 eV were 0.4 eV from measured ones on average, and anion vacancies' 0.6 eV; formation energies were 0.5 eV off for Schottky and Frenkel pairs, nearly all in halides, and a like calculation of neutral oxygen vacancies was 0.8 eV off."}}, "run_times": {"this_property": ["Our DFT code, r²SCAN single point (12 atoms, 48 k-points): 8 s on 4 vCPUs (AMD EPYC).", "Our DFT code, HSE06 single point with band energies (12 atoms, 64 k-points, bands at 1 k-point): 65 s on 16 vCPUs (AMD EPYC).", "Our DFT code, HSE06 single point (12 atoms, 64 k-points): 46 s on 16 vCPUs (AMD EPYC).", "Our DFT code, r²SCAN single point with band energies (12 atoms, 120 k-points, bands at 4 k-points): 10 s on 4 vCPUs (AMD EPYC).", "Our DFT code, r²SCAN DFPT permittivity and Born charges with their ground state (12 atoms, 30 k-points): 1.8 min on 16 vCPUs (AMD EPYC).", "Our DFT code, r²SCAN DFPT Γ-point phonons with their ground state (12 atoms, 30 k-points): 6.3 min on 16 vCPUs (AMD EPYC).", "pydefect, finite-size charge corrections, 17 runs: 2 to 4 s each on 4 vCPUs, summing to 38 s.", "Its runs, timed or not, include those on the perfect crystal, and any on an element, but not those behind its hull of competing phases."]}}